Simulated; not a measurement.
{"formula": "K2Zn(H2P2O7)2·2H2O", "space_group": "P-1", "property": "point defect", "of": {"defect": "Zn on K's site"}, "method": {"name": "HSE06 supercell at one k-point, with the atoms held where r²SCAN left them after a search in PBEsol, and corrected for its size", "program": "VASP 6.6.1, with our DFT code for the band gap and the permittivities, and pydefect 0.10.1 for the correction"}, "notes": ["Charges from +1 to −1 were calculated, in a supercell of 93 atoms whose images lie 9.6 Å apart. There, at one mean-value k-point, away from Γ, VASP relaxed 13 defect structures with PBEsol, and then, with r²SCAN, the best at each charge that the defect held. A relaxation stops, often at its first step in the second functional, once it is predicted to gain under 4 meV more in the first or 8 meV in the second, and that gain is counted. One that runs out of steps may have up to 50 meV left. The size correction (after Kumagai and Oba) uses a static permittivity of 5.1 to 6.6 by axis.", "The remaining notes are on the crystal's structure and ground state.", "The gap in r²SCAN is typically 20 to 30% too narrow, by our tests."], "caution": "Some of these results are doubtful; see the notes after them.", "values": {"host_band_gap_eV": 7.13, "stable_charges": [1, 0, -1], "transition_levels": [{"charges": "+1/0", "above_valence_band_eV": 4.41, "below_conduction_band_eV": 2.73}, {"charges": "0/-1", "above_valence_band_eV": 4.79, "below_conduction_band_eV": 2.35}]}, "structure": {"cell": {"a": 6.835, "b": 7.364, "c": 7.549, "alpha": 80.39, "beta": 72.46, "gamma": 82.96}, "sites": [["K", "2i", 0.3898, 0.7611, 0.2008], ["Zn", "1a", 0, 0, 0], ["H", "2i", 0.113, 0.3133, 0.7837], ["H", "2i", 0.1278, 0.1747, 0.642], ["H", "2i", 0.2508, 0.4529, 0.0315], ["H", "2i", 0.4477, 0.2259, 0.4266], ["P", "2i", 0.179, 0.2232, 0.2539], ["P", "2i", 0.2502, 0.6873, 0.7409], ["O", "2i", 0.0487, 0.2084, 0.7657], ["O", "2i", 0.0626, 0.7345, 0.6484], ["O", "2i", 0.2079, 0.1046, 0.1027], ["O", "2i", 0.2432, 0.8242, 0.8697], ["O", "2i", 0.2417, 0.488, 0.8317], ["O", "2i", 0.2661, 0.1433, 0.413], ["O", "2i", 0.2671, 0.4153, 0.1639], ["O", "2i", 0.4343, 0.7099, 0.5591]], "relaxed_in": "r²SCAN", "starting_structure": "a measured one from the Crystallography Open Database"}, "ground_state": {"method": "r²SCAN", "program": "our DFT code", "energy_above_hull_meV_per_atom": 0, "magnetic_order": "none"}, "notes_on_the_results": {"notes": ["VASP then ran HSE06 on three of the defect's structures and on the perfect cell, with the atoms held. Those are the states that were stable in r²SCAN or might become so, and the hybrid hasn't tested any other charge. The valence-band top is the perfect cell's highest level, moved by r²SCAN's step from its k-point to the true top, and the gap of 7.1 eV is HSE06's by our DFT code.", "As the Fermi level rises through the gap, the defect's charge goes from +1 to 0, then −1. (+1/0) lies 4.41 eV above the valence-band top and 2.73 eV below the conduction-band bottom. (0/−1) lies 4.79 eV above the valence-band top and 2.35 eV below the conduction-band bottom.", "Counting from the valence-band top, the study from r²SCAN's energies, in the same gap, has (+1/0) at 4.24 eV; (0/−1) at 4.79 eV.", "At a charge of +1, it has 5 O at 1.92 to 2.99 Å and 1 H at 3.29 Å, where K had 9 O at 2.77 to 3.36 Å and 3 H at 2.99 to 3.34 Å (of which 2 H are now 3.41 to 4.93 Å away and 6 O are now 3.35 to 4.83 Å away), and lies 2.0 Å off the site, and one O atom has moved 1.1 Å towards the defect's site. At a charge of 0, with one unpaired electron and 75% of the atoms' spin on one Zn, it has 6 O at 2.17 to 3.56 Å and 1 H at 2.91 Å, where K had 9 O at 2.77 to 3.36 Å and 3 H at 2.99 to 3.34 Å (of which 2 H are now 3.39 to 4.02 Å away and 3 O are now 3.48 to 3.73 Å away), and lies 0.8 Å off the site. At a charge of −1, it has 9 O at 2.89 to 3.39 Å and 4 H at 2.99 to 3.34 Å, where K had 9 O at 2.77 to 3.36 Å and 3 H at 2.99 to 3.34 Å, and lies 0.3 Å off the site.", "At a charge of +1 it has moved so far that it is really an interstitial beside a vacancy. Only the nearest neighbours are listed, so longer bonds may be left out.", "HSE06 often makes so wide a gap too narrow, by a few tenths of an eV or, in the widest, by over 2 eV, so levels may lie further from one edge or both than is given, and one just inside the true gap may be missed."], "on_the_method": {"known_error": "This sort of defect wasn't checked systematically, but donors' levels deeper than 0.1 eV were 0.3 eV from measured ones on average, and anion vacancies' 0.5 eV."}}, "run_times": {"this_property": ["Our DFT code, r²SCAN single point (31 atoms, 36 k-points): 9 s on 16 vCPUs (AMD EPYC).", "Our DFT code, HSE06 single point with band energies (31 atoms, 3×3×3 k-mesh, bands at 1 k-point): 2.9 min on 16 vCPUs (AMD EPYC).", "Our DFT code, r²SCAN single point with band energies (31 atoms, 60 k-points, bands at 4 k-points): 11 s on 16 vCPUs (AMD EPYC).", "Our DFT code, r²SCAN DFPT Γ-point phonons, permittivity and Born charges with their ground state (31 atoms, 36 k-points, further k-points of its own for the field's response): 97 s on 16 vCPUs (AMD EPYC).", "pydefect, finite-size charge corrections, 13 runs: 2 to 3 s each on 4 vCPUs (AMD EPYC), summing to 33 s.", "Its runs, timed or not, include those on the perfect crystal, and the semilocal search for the defect's structures."]}}